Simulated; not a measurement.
{"formula": "SrMgRh", "space_group": "Pnma", "property": "plasma frequency and Fermi velocity", "method": {"name": "r²SCAN", "program": "The DFT code and BoltzTraP2 26.3.1", "known_error": "In our tests on 28 metals, its plasma frequencies missed the measured ones by 13% in the median and were mostly too high, most of all in the magnets Fe and FeSn, at 1.7 and 2.6 times the measured."}, "notes": ["BoltzTraP2 interpolated the bands from 882 irreducible k-points. The sums over the Fermi surface are at 300 K, without spin–orbit coupling. The plasma frequency is Drude's, unscreened. All electrons are taken to have one mean free path λ, which isn't calculated. Correlations that make electrons heavier are left out."], "values": {"plasma_frequency_eV": 3.04, "rms_fermi_velocity_1e5_m_per_s": 4.38, "resistivity_times_mean_free_path_1e-16_ohm_m2": 25.4, "lowest_plasma_frequency_eV": 2.84, "highest_plasma_frequency_eV": 3.31, "resistivity_times_mean_free_path_along_best_axis_1e-16_ohm_m2": 20.8, "resistivity_times_mean_free_path_along_worst_axis_1e-16_ohm_m2": 28.7}, "structure": {"cell": {"a": 7.497, "b": 4.332, "c": 8.622}, "sites": [["Sr", "4c", 0.0258, 0.25, 0.1754], ["Mg", "4c", 0.1347, 0.25, 0.556], ["Rh", "4c", 0.2814, 0.25, 0.8756]], "relaxed_in": "r²SCAN", "starting_structure": "a calculated one from the Alexandria database"}, "ground_state": {"method": "r²SCAN", "program": "dft", "energy_above_hull_meV_per_atom": 33, "magnetic_order": "none"}, "notes_on_the_results": {"notes": ["The plasma frequency is 3.31 eV along c, 2.95 along a and 2.84 along b, with a root mean square of 3.04. On their own k-mesh, these sums have 0.43 states per eV and atom at the Fermi level.", "The resistivity times λ is 20.8 × 10⁻¹⁶ Ω m² along c, 28.4 along b and 28.7 along a, with a harmonic mean of 25.4."]}, "run_times": {"this_property": ["r²SCAN single point with band energies, 7 runs (12 atoms, 168 k-points): from 12 s (bands at 60 k-points) to 30 s (bands at 320 k-points) on 16 vCPUs, summing to 2.2 min.", "BoltzTraP2, band interpolation and Boltzmann transport, 4 runs (12 atoms, 5 bands): from 4 s (60 irreducible k-points) to 6 s (882 irreducible k-points) on 4 vCPUs (Intel Xeon), summing to 18 s.", "Together these used 37 vCPU-minutes."]}}